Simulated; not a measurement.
{"formula": "Mg3Ti9O20", "space_group": "P1", "property": "refractive index and optical absorption", "method": {"name": "r²SCAN+U by independent particles, moved to HSE06's gap, without excitons, local fields, phonons or spin–orbit coupling", "program": "dft", "known_error": "We have no test on magnets, and in our tests on 54 other crystals with direct gaps over 1.2 eV, it missed the refractive index measured below the gap by 3% on average."}, "notes": ["Those differ slightly, which adds to the error of any difference between the runs, and can by itself fail a check.", "HSE06 can hold up moments and open a false gap in a compound that is really a metal, as many with one d electron or a mixed valence are.", "The onsets share the error of HSE06's gap. In our tests on seven magnetic oxides of Ti or V, HSE06's gap was 0.9 to 2.2 eV wider than the measured one.", "Coordinates of k are in the reciprocal axes of the conventional cell.", "The remaining notes are on the crystal's structure and ground state.", "r²SCAN+U can choose the wrong magnetic order, or give one to a crystal that really has none.", "A U can give moments to a compound with one d electron that really has none, as it does the metal SrVO₃, and VO₂, whose ions really pair.", "With a U, an order of the d orbitals can distort a crystal far more than it really does."], "caution": "Some of these results are doubtful; see the notes after them.", "values": {"refractive_index_at_long_wavelengths": 2.39, "electronic_permittivity": 5.73, "refractive_index_at_589_nm": 1.98, "refractive_index_at_589_nm_by_polarisation": {"at 44° from a": 1.82, "nearly perpendicular to the ab plane": 2.0, "at 24° from b": 2.12}, "birefringence_at_long_wavelengths": 0.317, "birefringence_at_589_nm": 0.299, "abbe_number": null, "onset_of_direct_absorption_at_1_per_μm_eV": 0.94, "onset_above_band_gap_eV": 0.11, "onset_of_direct_absorption_at_10_per_μm_eV": 1.11, "direct_absorption_at_589_nm_per_μm": 4.4, "efficiency_of_an_ideal_solar_cell_0.5_μm_thick_by_direct_absorption_percent": 24.8}, "structure": {"cell": {"a": 7.464, "b": 10.467, "c": 10.699, "alpha": 97.25, "beta": 105.42, "gamma": 109.82}, "sites": [["Mg", "1a", 0, 0, 0], ["Mg", "1a", 0.0007, 0.4993, 0.9992], ["Mg", "1a", 0.4435, 0.3324, 0.5002], ["Mg", "1a", 0.4464, 0.8339, 0.5004], ["Mg", "1a", 0.5001, 0.2495, 0.0013], ["Mg", "1a", 0.502, 0.7504, 0.0006], ["Ti", "1a", 0.0738, 0.2095, 0.8181], ["Ti", "1a", 0.0762, 0.7061, 0.8194], ["Ti", "1a", 0.1909, 0.0347, 0.3139], ["Ti", "1a", 0.1907, 0.5324, 0.314], ["Ti", "1a", 0.2556, 0.2972, 0.1835], ["Ti", "1a", 0.2569, 0.8005, 0.1849], ["Ti", "1a", 0.3756, 0.6269, 0.6867], ["Ti", "1a", 0.3783, 0.1263, 0.6864], ["Ti", "1a", 0.5697, 0.4558, 0.8144], ["Ti", "1a", 0.5749, 0.958, 0.8182], ["Ti", "1a", 0.6856, 0.7823, 0.3123], ["Ti", "1a", 0.6867, 0.285, 0.3163], ["Ti", "1a", 0.7551, 0.0503, 0.1828], ["Ti", "1a", 0.7576, 0.5464, 0.1807], ["Ti", "1a", 0.8704, 0.3765, 0.6842], ["Ti", "1a", 0.8737, 0.8768, 0.6881], ["Ti", "1a", 0.9443, 0.0793, 0.5003], ["Ti", "1a", 0.9494, 0.5853, 0.5002], ["O", "1a", 0.0068, 0.8526, 0.862], ["O", "1a", 0.008, 0.3519, 0.8653], ["O", "1a", 0.0335, 0.1341, 0.1865], ["O", "1a", 0.0362, 0.6366, 0.1852], ["O", "1a", 0.0966, 0.0381, 0.684], ["O", "1a", 0.1014, 0.5479, 0.6836], ["O", "1a", 0.1425, 0.9217, 0.1361], ["O", "1a", 0.1444, 0.4226, 0.1375], ["O", "1a", 0.2068, 0.6889, 0.9975], ["O", "1a", 0.2091, 0.1892, 0.0027], ["O", "1a", 0.2311, 0.1392, 0.4998], ["O", "1a", 0.2405, 0.6451, 0.5007], ["O", "1a", 0.2995, 0.409, 0.3633], ["O", "1a", 0.3056, 0.9108, 0.3617], ["O", "1a", 0.3488, 0.7932, 0.8132], ["O", "1a", 0.3496, 0.2922, 0.8162], ["O", "1a", 0.403, 0.1967, 0.3157], ["O", "1a", 0.4124, 0.6981, 0.314], ["O", "1a", 0.4364, 0.4777, 0.638], ["O", "1a", 0.4448, 0.9802, 0.6381], ["O", "1a", 0.5065, 0.6039, 0.8635], ["O", "1a", 0.507, 0.1038, 0.8638], ["O", "1a", 0.5343, 0.8821, 0.1861], ["O", "1a", 0.5365, 0.3869, 0.1892], ["O", "1a", 0.5868, 0.2887, 0.684], ["O", "1a", 0.5991, 0.7918, 0.6875], ["O", "1a", 0.6438, 0.1699, 0.1354], ["O", "1a", 0.6445, 0.6713, 0.1384], ["O", "1a", 0.7074, 0.9381, 0.999], ["O", "1a", 0.7088, 0.4402, 0.002], ["O", "1a", 0.7372, 0.4045, 0.5003], ["O", "1a", 0.7403, 0.892, 0.5004], ["O", "1a", 0.8048, 0.1548, 0.3649], ["O", "1a", 0.8063, 0.6622, 0.3662], ["O", "1a", 0.8465, 0.5417, 0.8122], ["O", "1a", 0.8496, 0.0398, 0.8135], ["O", "1a", 0.9116, 0.9459, 0.3164], ["O", "1a", 0.9189, 0.4567, 0.3168], ["O", "1a", 0.9384, 0.7285, 0.6341], ["O", "1a", 0.9427, 0.2235, 0.636]], "relaxed_in": "r²SCAN+U (U = 1.4 eV on Ti)", "starting_structure": "a calculated one from the Materials Project"}, "ground_state": {"method": "r²SCAN+U", "program": "dft", "energy_above_hull_meV_per_atom": 0, "magnetic_order": "ferrimagnetic", "kind_of_order_is_decided_in_this_method": false}, "notes_on_the_results": {"notes": ["Every transition is moved up by 0.58 eV, which makes the least direct gap 0.94 eV, as in HSE06. The band gap in HSE06 is 0.83 eV, and without a phonon or the flip of a spin nothing is absorbed between the two.", "The transition across r²SCAN+U's least direct gap, at the zone-boundary point k = (0.5, −0.5, 0), is forbidden or nearly so: its Kane energy 2|p|²/m is under 0.01 eV. No transition at that point up to 3.0 eV higher has a mean Kane energy of 1 eV.", "Up to 8 eV, the mean ε₂, smoothed, has peaks of 3.3 at 1.1 eV and 6.4 at 5.6 eV.", "Light of 589 nm lies above the direct gap, so the index there is the real part of a complex one, which we haven't tested and which can change fast with the wavelength. The mean index rises by 0.0450 from 656 to 486 nm, for an Abbe number of 21.9, which doesn't count, since the crystal absorbs at or near those wavelengths.", "Sunlight (AM1.5G) offers 52.7 mA/cm² above the band gap of 0.83 eV, of which a film 500 nm thick on a mirror, with no reflection at its front, absorbs 49.3 by direct transitions. With only the radiative loss of a perfect absorber with that gap, a film's efficiency would be 24.8%. That is as uncertain as the absorption near the edge.", "The shift exceeds the gap that it corrects, so the strength of the absorption near the edge is uncertain. Where that absorption is strong, the index is uncertain too, even at long wavelengths. In a magnet one shift for all transitions is crude, and those within an ion's own shell, which colour many such crystals, are missing.", "The remaining notes are on the crystal's structure and ground state.", "The crystal's relaxation began in space group Cm with 32 atoms in the primitive cell, and didn't keep that symmetry.", "Against the structure on which the magnetic orders were first compared, the lowest one's relaxation shifts atoms by up to 0.10 Å."]}, "run_times": {"this_property": ["HSE06 single point with band energies (64 atoms, 8 k-points, bands at 5 k-points, spin-polarised): 5.4 min on 32 vCPUs (AMD EPYC).", "PBEsol+U single point, 2 runs (64 atoms, 4 k-points, spin-polarised): 29 to 45 s each on 4 vCPUs (AMD EPYC).", "PBEsol+U search for the lowest filling of the orbitals (64 atoms, 4 k-points, spin-polarised, light settings): 2.2 min on 16 vCPUs (AMD EPYC).", "HSE06 single point with band energies (64 atoms, 8 k-points, bands at 5 k-points, spin-polarised): 22 min on 32 vCPUs (AMD EPYC).", "r²SCAN+U single point with independent-particle optics, 2 runs (64 atoms, 160 k-points, spin-polarised): 30 min (1 k-point for the optics, 162 empty bands) and 4.7 h (258 empty bands) on 32 vCPUs.", "Together these used 182 vCPU-hours."]}}